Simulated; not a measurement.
{"formula": "MgO", "space_group": "P6_3/mmc", "property": "Seebeck coefficient against doping and temperature", "of": {"carriers": "electrons"}, "method": {"name": "Boltzmann equation at a constant relaxation time, on r²SCAN's bands with spin–orbit coupling", "program": "The DFT code and BoltzTraP2 26.3.1", "known_error": "In our only tests with gaps over 1 eV in r²SCAN, on three oxides and TiCoSb, whose gaps reach 2.2 eV, it fell short of all 14 measured coefficients, typically by a third."}, "notes": ["BoltzTraP2 interpolated the bands from 113 k-points that symmetry leaves distinct, and misses further points near the edges by about 1 meV.", "Each mass is that of one parabolic band with as many electrons and the same conductivity or Seebeck coefficient.", "The values without an axis are for grains of all orientations side by side.", "While one sign of carrier conducts, the coefficient depends on how the relaxation time changes with energy, and not on its length. The second set of values has scattering in proportion to the density of states, which in doped crystals missed measurements by more, nearly always falling short, and sometimes had the wrong sign.", "The highest power factor is sought among the dopings of 10¹⁷ to 10²¹ per cm³ that give the coefficient the carriers' own sign, and leave the Fermi level within 0.5 eV of the gap.", "Doping only moves the Fermi level in the static crystal's bands, which is crude at 10²¹ per cm³. Phonon drag and polarons are left out, and whether the crystal can be so doped or so heated isn't calculated.", "The remaining notes are on the crystal's structure and ground state.", "The gap in r²SCAN is typically 20 to 30% too narrow, by our tests."], "caution": "Some of these results are doubtful; see the notes after them.", "values": {"net_doping_per_cm3": [1e+18, 1e+19, 1e+20, 1e+21], "seebeck_coefficient_microvolt_per_K": {"300 K": [-368, -181, -53, null], "600 K": [-458, -264, -100, null], "900 K": [-512, -316, -138, null]}, "seebeck_coefficient_with_scattering_by_density_of_states_microvolt_per_K": {"300 K": [-319, -140, -32, null], "600 K": [-409, -218, -66, null], "900 K": [-461, -266, -97, null]}, "seebeck_coefficient_by_axis_microvolt_per_K": {"a": {"300 K": [-368, -181, -53, null], "600 K": [-458, -264, -100, null], "900 K": [-512, -316, -139, null]}, "c": {"300 K": [-368, -181, -52, null], "600 K": [-457, -263, -99, null], "900 K": [-511, -315, -137, null]}}, "conductivity_over_relaxation_time_1e18_per_ohm_m_s": {"300 K": [0.074, 0.73, 6.9, null], "600 K": [0.072, 0.71, 6.8, null], "900 K": [0.07, 0.69, 6.7, null]}, "conductivity_over_relaxation_time_by_axis_1e18_per_ohm_m_s": {"a": {"300 K": [0.077, 0.76, 7.2, null], "600 K": [0.075, 0.75, 7.1, null], "900 K": [0.073, 0.73, 7.0, null]}, "c": {"300 K": [0.067, 0.67, 6.3, null], "600 K": [0.065, 0.65, 6.2, null], "900 K": [0.063, 0.63, 6.0, null]}}, "fermi_level_above_the_conduction_band_bottom_eV": {"300 K": [-0.04, 0.03, 0.2, null], "600 K": [-0.15, -0.02, 0.19, null], "900 K": [-0.27, -0.08, 0.17, null]}, "conductivity_mass_in_electron_masses": {"300 K": [0.38, 0.39, 0.41, null], "600 K": [0.39, 0.4, 0.41, null], "900 K": [0.4, 0.41, 0.42, null]}, "seebeck_mass_in_electron_masses": {"300 K": [0.38, 0.38, 0.38, null], "600 K": [0.38, 0.38, 0.39, null], "900 K": [0.38, 0.38, 0.39, null]}, "highest_power_factor_over_relaxation_time_1e10_W_per_m_K2_s": {"300 K": 2.5, "600 K": 7.1, "900 K": 13}, "doping_at_that_power_factor_per_cm3": {"300 K": 2e+19, "600 K": 6e+19, "900 K": 1e+20}, "seebeck_coefficient_at_that_power_factor_microvolt_per_K": {"300 K": -130, "600 K": -132, "900 K": -136}, "gap_of_these_bands_eV": 4.09}, "structure": {"cell": {"a": 3.484, "c": 4.186}, "sites": [["Mg", "2c", "1/3", "2/3", 0.25], ["O", "2d", "1/3", "2/3", 0.75]], "relaxed_in": "r²SCAN", "starting_structure": "a calculated one from the Open Quantum Materials Database"}, "ground_state": {"method": "r²SCAN", "program": "dft", "energy_above_hull_meV_per_atom": 62, "magnetic_order": "none"}, "notes_on_the_results": {"notes": ["The bands have a gap of 4.09 eV, against a gap of 4.09 eV without spin–orbit coupling.", "Within 0.3 eV of their bottom, the conduction bands have minima at Γ (one valley).", "A null Seebeck coefficient at one doping is where the Fermi level would lie over 0.5 eV beyond the gap, which wasn't calculated.", "The remaining notes are on the crystal's structure and ground state.", "The crystal lies 62 meV per atom above another structure of this formula, a measured one (COD 9006768) in space group Fm-3m."]}, "run_times": {"this_property": ["r²SCAN+SOC single point with band energies, 3 runs (4 atoms, 294 k-points): from 6 s (bands at 13 k-points) to 9 s (bands at 80 k-points) on 4 vCPUs (Intel Xeon), summing to 22 s.", "BoltzTraP2, band interpolation and Boltzmann transport (4 atoms, 4 bands, 113 irreducible k-points): 15 s on 4 vCPUs (Intel Xeon).", "BoltzTraP2, band interpolation and search for valleys (4 atoms, 4 bands, 113 irreducible k-points): 8 s on 4 vCPUs (Intel Xeon).", "Together these used 3.0 vCPU-minutes."]}}